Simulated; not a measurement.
{"formula": "Ti4SnBi", "space_group": "C2/m", "property": "magnetic ground state among collinear orders", "method": {"name": "r²SCAN", "program": "dft", "known_error": "On metals with no moment on V to Ni or in an f shell in our tests, it told rightly whether a magnet has a net moment or is an antiferromagnet in 4 of 7, gave moments to 7 of 18 that have no magnetic order, and made weak magnets' moments several times too large. Its competing phases and elements may have used any of our builds. Put on one zero, their energies agreed within 0.13 meV per atom in nine of ten, but about one magnetic run in fifty ended in another state."}, "notes": ["The moments are spins alone, and a site's is that within a sphere whose radius is about 0.4 of its atom's shortest bond.", "A label such as Ti1 counts that element's sites, in the structure's order.", "The values with spin–orbit coupling rest on a further run, with no atom moved and the spins started along c. All the others leave it out.", "The polarisation is averaged over about 0.1 eV."], "caution": "Some of these results are doubtful; see the notes after them.", "structure": {"cell": {"a": 9.667, "b": 3.549, "c": 7.065, "beta": 111.44}, "sites": [["Ti", "4i", 0.3309, 0, 0.1613], ["Ti", "4i", 0.3318, 0, 0.6701], ["Sn", "2a", 0, 0, 0], ["Bi", "2c", 0, 0, 0.5]], "relaxed_in": "r²SCAN", "starting_structure": "a calculated one from the Alexandria database"}, "values": {"magnetic_order": "ferromagnetic", "kind_of_order_is_decided_in_this_method": true, "net_moment_μB_per_formula_unit": 1.32, "magnetisation_T": 0.14, "site_moments_μB": {"Ti1": 0.31, "Ti2": 0.26, "Bi": -0.03}, "spin_polarisation_at_fermi_level_percent": 63, "with_spin_orbit": {"sizes_of_spin_moments_μB": {"Ti": 0.29}, "net_spin_moment_μB_per_formula_unit": 1.35}, "without_it_on_the_same_k_points": {"sizes_of_spin_moments_μB": {"Ti": 0.28}, "net_spin_moment_μB_per_formula_unit": 1.33}, "list_of_orders": [{"order": "parallel spins", "energy_meV_per_magnetic_atom": 0}, {"order": "spins opposed in all of the Ti1–Ti1 pairs at 2.86 Å, none of the Ti1–Ti2 pairs at 2.90 Å and none of the Ti2–Ti2 pairs at 2.94 Å", "energy_meV_per_magnetic_atom": 4.7}, {"order": "spins opposed in all of the Ti1–Ti1 pairs at 2.86 Å, all of the Ti1–Ti2 pairs at 2.90 Å and all of the Ti2–Ti2 pairs at 2.94 Å", "energy_meV_per_magnetic_atom": 5.8}]}, "ground_state": {"method": "r²SCAN", "program": "dft", "energy_above_hull_meV_per_atom": 55}, "notes_on_the_results": {"notes": ["By their coarse meshes of k-points, the list's energies can be several meV off.", "DFT often gives a metal weak moments that the real one lacks, so this one's may not be real.", "This is the lowest state found from 25 collinear starts. The list's distances and energies, per Ti, are from rougher runs with fewer k-points, on the structure relaxed from parallel spins. With the two compared states relaxed and with the full k-points, the best other state (spins opposed in all of the Ti1–Ti1 pairs at 2.86 Å, all of Ti1–Ti2 at 2.90 Å and all of Ti2–Ti2 at 2.94 Å) lies 4.3 meV per Ti higher. The list leaves out further states, from +6.4 up."]}}